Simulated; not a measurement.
{"formula": "NaBO2", "space_group": "R-3c", "property": "relaxed structure and ground state", "method": {"name": "PBE", "program": "VASP 6.6.1", "in_general": "The crystal is relaxed with density functional theory in VASP, a plane-wave PAW code, using PBE, a GGA functional, with spin. DFT starts from a learned potential's guess (PET-MAD or PET-OMat) where that lies near the starting structure, and from the starting structure too where the guess goes far. A few collinear magnetic orders are tried wherever a moment survives, and the relaxation keeps the starting symmetry unless such an order lowers it. All this is at 0 K, for perfectly ordered crystals, without zero-point energy, spin–orbit coupling, a Hubbard U or long-range dispersion forces. VASP gives the energies, forces and stresses, and our own optimiser moves the atoms and the cell, with the stress corrected for the finite cutoff."}, "structure": {"cell": {"a": 11.986, "c": 6.594}, "sites": [["Na", "18e", 0.4369, 0, 0.25], ["B", "18e", 0.1208, 0, 0.25], ["O", "18e", 0.2306, 0, 0.25], ["O", "18e", 0.8837, 0, 0.25]], "relaxed_in": "PBE", "starting_structure": "a calculated one from the Materials Project", "before_relaxation": {"space_group": "R-3c", "cell": {"a": 11.839, "c": 6.311}, "sites": [["Na", "18e", 0.4368, 0, 0.25], ["B", "18e", 0.1218, 0, 0.25], ["O", "18e", 0.2323, 0, 0.25], ["O", "18e", 0.8832, 0, 0.25]]}}, "values": {"volume_Å3_per_atom": 11.39, "density_g_per_cm3": 2.4, "formation_energy_eV_per_atom": -2.258, "band_gap_eV": 4.11, "least_direct_gap_eV": 4.11, "magnetic_order": "none"}, "notes_on_the_results": {"notes": ["Relaxed NaBO₂: space group R-3c, 24 atoms in the primitive cell, 11.39 Å³ per atom, 2.40 g/cm³", "Neighbours: Na has 7 O at 2.47 to 2.63 Å. B has 3 O (1 at 1.32 and 2 at 1.42 Å). O1 has 1 B at 1.32 Å and 5 Na (1 at 2.47, 2 at 2.52 and 2 at 2.63 Å). O2 has 2 B at 1.42 Å (124° apart) and 2 Na at 2.51 Å. The shortest Na–B distance is 2.87 Å and Na–Na 3.07 Å.", "Formation energy: −2.258 eV per atom, from bcc Na (space group Im-3m), α-rhombohedral B (space group R-3m) and O₂ molecules.", "Magnetism: no moments survive from a start with parallel spins.", "Band gap (PBE): 4.11 eV, direct, at Γ."]}, "run_times": {"this_calculation": ["The learned potential PET-MAD, first guess at the structure, which DFT may not use (24 atoms): 12 s on 4 vCPUs (Intel Xeon).", "VASP, PBE single point, 2 runs (24 atoms): 41 s (80 k-points) and 53 s (3×3×3 k-mesh, spin-polarised, light settings) on 32 vCPUs (AMD EPYC).", "The learned potential PET-OMat, finite-difference Hessian to precondition DFT's relaxation (24 atoms): 15 s on 4 vCPUs (Intel Xeon).", "VASP, PBE relaxation (24 atoms, 3×3×3 k-mesh, 4 steps): 82 s on 32 vCPUs (AMD EPYC).", "VASP, PBE single point with band energies (24 atoms, 32 k-points, bands at 51 k-points): 79 s on 32 vCPUs (AMD EPYC).", "Together these used 2.3 vCPU-hours."]}}